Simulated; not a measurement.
{"formula": "CaBi6O4(PO4)4", "space_group": "P-1", "property": "lattice thermal conductivity", "of": {"temperature_K": 300}, "method": {"name": "the phonons' Boltzmann equation with three-phonon, four-phonon and isotope scattering, and wave-like tunnelling between branches, on forces from r²SCAN", "program": "The DFT code, phono3py 4.13 and FourPhonon 1.3, with our own scripts for the force constants", "known_error": "In our test of r²SCAN near 300 K on 7 crystals with such strongly damped phonons, it was typically a factor of 1.4 from the measured value, and mostly too low."}, "notes": ["The conductivity is a mean over directions, for the perfect lattice as it is at 0 K, whether or not that survives to this temperature.", "The force constants were fitted to the forces in 142 randomly displaced supercells, with Born charges found by perturbation theory with r²SCAN.", "The strongest bonds set the cubic forces' share, which says little of a loosely held atom.", "The carriers' medians are weighted by the heat that each mode carries, and that of the free path needn't be the product of the other two. These medians follow whichever modes still carry the heat, so more scattering can raise them.", "Branches are counted from the lowest at each wavevector.", "The phonons' mesh has 175 wavevectors, and a listed mode's share of the heat is that of all its equivalent wavevectors together. The modes nearest Γ also stand for the longer waves that the mesh misses, so their shares, and those of the lowest frequencies, depend on the mesh. The four-phonon rates are sampled at random, so the lifetime and share of a mode that is scattered mostly that way can be far off.", "Tunnelling between branches is in the conductivity, and is left out of the shares of the heat and of the medians.", "An element's sites are numbered in the order in which the structure lists them.", "Wavevectors q are in the reciprocal axes of the conventional cell.", "The vibrations are calculated without spin–orbit coupling, which can shift them with such heavy atoms.", "The remaining notes are on the crystal's structure and ground state.", "With spin–orbit coupling a gap in r²SCAN is usually too narrow, so it needn't be nearer the real one than the gap without."], "caution": "Some of these results are doubtful; see the notes after them.", "values": {"conductivity_W_per_m_K": 1.1, "conductivity_by_axis_W_per_m_K": {"a": 1.2, "b": 1.1, "c": 1.1}, "principal_conductivities_W_per_m_K": [0.93, 1.2, 1.3], "isotopically_pure_conductivity_W_per_m_K": 1.1, "conductivity_in_100_nm_grains_W_per_m_K": 1.0, "conductivity_by_axis_within_one_100_nm_grain_W_per_m_K": {"a": 1.0, "b": 0.97, "c": 0.97}, "frequency_below_which_heat_is_carried_in_100_nm_grains_cm-1": {"50%": 39, "90%": 262}, "percent_of_heat_by_the_lowest_three_branches_in_100_nm_grains": 63, "lattice_thermal_diffusivity_mm2_per_s": 0.52, "isochoric_heat_capacity_MJ_per_m3_K": 2.22, "heat_carriers": {"median_free_path_nm": 15, "median_speed_km_per_s": 2.1, "median_lifetime_ps": 6.4, "percent_of_heat_capacity_that_carries_half_the_heat": 0.48}, "frequency_below_which_heat_is_carried_cm-1": {"50%": 33, "90%": 225}, "percent_of_heat_by_frequency_cm-1": {"0 to 50": 69, "50 to 100": 12, "100 to 150": 4, "150 to 200": 3, "200 to 250": 3, "250 to 300": 1, "300 to 350": 1, "350 to 400": 1, "400 to 450": 1, "450 to 500": 1, "over 500": 4}, "percent_of_heat_by_branch": {"1": 30, "2": 27, "3": 13, "4": 3, "5": 2, "6": 1, "7 to 93": 24}, "modes_that_carry_the_most_heat": [{"branch": 1, "at": "q = (0, 0, 1/5)", "equivalent_wavevectors": 2, "frequency_cm-1": 17, "speed_km_per_s": 2.5, "lifetime_ps": 30, "percent_of_heat": 4.6}, {"branch": 1, "at": "q = (1/7, 0, 0)", "equivalent_wavevectors": 2, "frequency_cm-1": 15, "speed_km_per_s": 2.4, "lifetime_ps": 32, "percent_of_heat": 4.6}, {"branch": 1, "at": "q = (0, 1/5, 0)", "equivalent_wavevectors": 2, "frequency_cm-1": 20, "speed_km_per_s": 2.1, "lifetime_ps": 25, "percent_of_heat": 3.3}, {"branch": 2, "at": "q = (1/7, −1/5, 0)", "equivalent_wavevectors": 2, "frequency_cm-1": 27, "speed_km_per_s": 2.6, "lifetime_ps": 15, "percent_of_heat": 3.1}, {"branch": 3, "at": "q = (1/7, 0, 0)", "equivalent_wavevectors": 2, "frequency_cm-1": 31, "speed_km_per_s": 3.9, "lifetime_ps": 7.6, "percent_of_heat": 2.9}, {"branch": 2, "at": "q = (0, 0, 1/5)", "equivalent_wavevectors": 2, "frequency_cm-1": 21, "speed_km_per_s": 2.5, "lifetime_ps": 18, "percent_of_heat": 2.9}, {"branch": 2, "at": "q = (1/7, 0, 0)", "equivalent_wavevectors": 2, "frequency_cm-1": 22, "speed_km_per_s": 2.9, "lifetime_ps": 14, "percent_of_heat": 2.8}, {"branch": 2, "at": "q = (1/7, 0, −1/5)", "equivalent_wavevectors": 2, "frequency_cm-1": 26, "speed_km_per_s": 2.6, "lifetime_ps": 16, "percent_of_heat": 2.7}], "heat_capacity_weighted_anharmonic_linewidth_percent_of_frequency": 4.6, "cubic_forces_at_classical_thermal_displacements_percent_of_harmonic": 13, "four_phonon_percent_of_heat_carrying_phonons_scattering": 16, "tunnelling_percent_of_conductivity": 36}, "structure": {"cell": {"a": 6.913, "b": 7.587, "c": 9.232, "alpha": 107.04, "beta": 93.77, "gamma": 112.47}, "sites": [["Ca", "1a", 0, 0, 0], ["Bi", "2i", 0.1895, 0.6973, 0.6748], ["Bi", "2i", 0.3372, 0.1327, 0.5123], ["Bi", "2i", 0.4315, 0.788, 0.0823], ["P", "2i", 0.0513, 0.2665, 0.7621], ["P", "2i", 0.3391, 0.3893, 0.2522], ["O", "2i", 0.0542, 0.7967, 0.4095], ["O", "2i", 0.1104, 0.8298, 0.146], ["O", "2i", 0.1205, 0.2432, 0.2692], ["O", "2i", 0.1491, 0.5008, 0.834], ["O", "2i", 0.225, 0.1846, 0.7603], ["O", "2i", 0.3192, 0.9079, 0.9015], ["O", "2i", 0.3446, 0.3136, 0.0794], ["O", "2i", 0.3589, 0.6086, 0.3078], ["O", "2i", 0.4472, 0.9713, 0.6349], ["O", "2i", 0.4798, 0.6212, 0.6483]], "relaxed_in": "r²SCAN", "starting_structure": "a measured one from the Crystallography Open Database"}, "ground_state": {"method": "r²SCAN", "program": "dft", "energy_above_hull_meV_per_atom": 0, "magnetic_order": "none"}, "notes_on_the_results": {"notes": ["The direction of the lowest principal value lies 42° from c.", "The conductivity would be 15% higher without four-phonon scattering, and unchanged in the relaxation-time approximation.", "Our own correction for the longest sound waves, which phono3py's mesh samples poorly, gives 13% of the conductivity.", "The grains' walls are taken to scatter every phonon. The conductivity in grains includes 0.41 W/(m K) of tunnelling, which was calculated again with the walls' scattering added to the modes' widths. The values by axis within one grain include tunnelling.", "Tunnelling isn't calculated again for the mean values without four-phonon scattering and with one isotope of each element, but is held at 0.41 W/(m K).", "By the fitted force constants, the lowest optical mode at Γ is 45 cm⁻¹, with 96% of its kinetic energy on Bi (57% on Bi3 and 32% on Bi1); and the lowest mode of the waves that double the cell, at q = (0, 1/2, 0), is 34 cm⁻¹, with 81% of its kinetic energy on Bi (34% on Bi1 and 26% on Bi2) and 13% on O. Under 40 cm⁻¹ the fit can be off by tens of cm⁻¹, and can hide a weak instability. A mode can be low because its atoms are heavy, so these shares needn't show which atom is held most loosely.", "At 300 K its phonons are strongly damped. Heat then also shifts their frequencies, which is left out, and can change the value by a third or more.", "A separate calculation of its harmonic spectrum, by frozen waves, found no imaginary mode at its own wavevectors.", "The remaining notes are on the crystal's structure and ground state.", "Without spin–orbit coupling, a wide gap in r²SCAN of an oxide of Bi is typically within about 10% of the measured edge of absorption."]}, "run_times": {"this_property": ["Drawing of randomly displaced supercells: 8 s on 4 vCPUs (AMD EPYC).", "r²SCAN single point, 140 runs: from 11 s (93 atoms, 4 k-points) to 48 s (155 atoms, 6 k-points) on 16 vCPUs (AMD EPYC), summing to 45 min.", "r²SCAN single point, 6 runs (93 atoms, 2 k-points): 23 to 29 s each on 4 vCPUs (AMD EPYC), summing to 2.5 min.", "r²SCAN DFPT permittivity and Born charges with their ground state (31 atoms, 24 k-points, further k-points of its own for the field's response): 27 s on 16 vCPUs (AMD EPYC).", "phono3py and FourPhonon, phonon Boltzmann transport with three-phonon scattering and randomly sampled four-phonon processes, after a fit of force constants to given forces (31 atoms, 175 three-phonon q-points): 19 min on 32 vCPUs (AMD EPYC).", "Together these used 23 vCPU-hours."]}}